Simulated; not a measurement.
{"formula": "Tl3Sr2PaS6", "space_group": "C2/m", "property": "refractive index and optical absorption", "method": {"name": "r²SCAN+rVV10 by independent particles, moved to HSE06's gap, without excitons, local fields, phonons or spin–orbit coupling", "program": "dft", "known_error": "In our tests on 54 crystals with direct gaps over 1.2 eV, it missed the refractive index measured below the gap by 3% on average, while Abbe numbers were about a quarter too high, and absorption near the edge was often only half the measured."}, "notes": ["If p, d or f levels of Tl and Pa form a band edge, spin–orbit coupling mixes them, which can brighten a weak or forbidden transition, though not one that parity forbids. r²SCAN+rVV10 misplaces the f levels of Pa, so the transitions from or to them are unreliable.", "The onsets share the error of HSE06's gap. In our three tests on gaps that end in an empty f level, HSE06 without spin–orbit coupling lay 0 to 1.1 eV above the measured optical gap.", "Coordinates of k are in the reciprocal axes of the conventional cell.", "The remaining notes are on the crystal's structure and ground state.", "Few compounds of Pa have been made, so a missing competing phase is likelier than usual.", "The gap in r²SCAN+rVV10 is typically 20 to 30% too narrow, by our tests.", "With spin–orbit coupling a gap in r²SCAN+rVV10 is usually too narrow, so it needn't be nearer the real one than the gap without."], "caution": "Some of these results are doubtful; see the notes after them.", "values": {"refractive_index_at_long_wavelengths": 2.45, "electronic_permittivity": 6.02, "refractive_index_at_589_nm": 2.62, "refractive_index_at_589_nm_by_polarisation": {"along a": 2.57, "along b": 2.58, "perpendicular to the ab plane": 2.7}, "birefringence_at_long_wavelengths": 0.104, "birefringence_at_589_nm": 0.135, "abbe_number": null, "onset_of_direct_absorption_at_1_per_μm_eV": 3.18, "onset_above_band_gap_eV": 0.54, "onset_of_direct_absorption_at_10_per_μm_eV": 3.58, "direct_absorption_at_589_nm_per_μm": 0, "efficiency_of_an_ideal_solar_cell_0.5_μm_thick_by_direct_absorption_percent": 3.0}, "structure": {"cell": {"a": 7.303, "b": 12.575, "c": 7.701, "beta": 107.99}, "sites": [["Tl", "2a", 0, 0, 0], ["Tl", "4g", 0, 0.3307, 0], ["Sr", "4h", 0, 0.1659, 0.5], ["Pa", "2d", 0, 0.5, 0.5], ["S", "4i", 0.2718, 0, 0.7153], ["S", "8j", 0.2182, 0.3504, 0.7048]], "relaxed_in": "r²SCAN+rVV10", "starting_structure": "a calculated one from the Alexandria database"}, "ground_state": {"method": "r²SCAN+rVV10", "program": "dft", "energy_above_hull_meV_per_atom": 0, "magnetic_order": "none"}, "notes_on_the_results": {"notes": ["Every transition is moved up by 0.75 eV, which makes the least direct gap 2.65 eV, as in HSE06. That is also its band gap, to within 0.02 eV.", "The transition across r²SCAN+rVV10's least direct gap, at the zone-boundary point k = (0, 0, 0.5), is forbidden or nearly so: its Kane energy 2|p|²/m is under 0.01 eV. The first transition at that point whose mean Kane energy is 1 eV or more lies 2.22 eV higher.", "Direct absorption that is under 1 per μm, but can still matter in a thick piece, begins at the least direct gap of 2.65 eV.", "The polarisations' onsets lie close together: their spread, from where one reaches 1 per μm to where all do, is 0.03 eV.", "Up to 10 eV, the mean ε₂, smoothed by 0.1 eV, has peaks of 6.3 at 4.1 eV and 12 at 5.4 eV.", "The mean index rises by 0.1424 from 656 to 486 nm, for an Abbe number of 11.4, which doesn't count, since the crystal absorbs at or near those wavelengths.", "Sunlight (AM1.5G) offers 4.7 mA/cm² above the band gap of 2.63 eV, of which a film 500 nm thick on a mirror, with no reflection at its front, absorbs 1.4. With only the radiative loss of a perfect absorber with that gap, a film's efficiency would be 3.0%.", "Spin–orbit coupling, which is left out, narrows the least direct gap by 0.09 eV, and may move the onsets by as much."]}, "run_times": {"this_property": ["HSE06 single point with band energies (12 atoms, 30 k-points, bands at 5 k-points): 2.2 min on 16 vCPUs (AMD EPYC).", "r²SCAN+rVV10 single point with independent-particle optics (12 atoms, 60 k-points, 30-point k-mesh for the optics, 136 bands, k·p interpolation between the k-points): 54 s on 4 vCPUs (AMD EPYC).", "r²SCAN+rVV10 single point with independent-particle optics (12 atoms, 60 k-points, 1 k-point for the optics, 45 empty bands): 37 s on 4 vCPUs (AMD EPYC).", "Together these used 41 vCPU-minutes."]}}